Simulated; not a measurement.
{"formula": "AgPbBiF6", "space_group": "P-31c", "property": "refractive index and optical absorption", "method": {"name": "r²SCAN with spin–orbit coupling, by independent particles, with the shift that would give HSE06's gap without the coupling, and without excitons, local fields or phonons", "program": "dft", "known_error": "In our tests it missed 15 measured gaps of compounds of Tl, Pb or Bi by 0.4 eV on average, mostly too low, and eight refractive indices were 4% too high."}, "notes": ["Each transition is smeared by 0.1 eV, which limits how well an onset is placed.", "In our tests on five halides of Tl or Pb, HSE06's gap with the coupling was 0.4 to 1.0 eV narrower than the measured one.", "The remaining notes are on the crystal's structure and ground state.", "r²SCAN puts Cu's and Ag's filled d levels too high, so such a compound's gap is typically 1 to 2 eV too narrow, and can close.", "With spin–orbit coupling a gap in r²SCAN is usually too narrow, so it needn't be nearer the real one than the gap without."], "values": {"refractive_index_at_long_wavelengths": 1.73, "electronic_permittivity": 2.99, "refractive_index_at_589_nm": 1.77, "refractive_index_at_589_nm_by_polarisation": {"across c": 1.78, "along c": 1.74}, "birefringence_at_long_wavelengths": 0.034, "birefringence_at_589_nm": 0.036, "abbe_number": 27, "onset_of_direct_absorption_at_1_per_μm_eV": 4.51, "onset_above_band_gap_eV": 0.46, "onset_of_direct_absorption_at_10_per_μm_eV": 4.7, "direct_absorption_at_589_nm_per_μm": 0, "efficiency_of_an_ideal_solar_cell_0.5_μm_thick_by_direct_absorption_percent": 0.0}, "structure": {"cell": {"a": 6.127, "c": 10.254}, "sites": [["Ag", "2c", "1/3", "2/3", 0.25], ["Pb", "2b", 0, 0, 0], ["Bi", "2d", "2/3", "1/3", 0.25], ["F", "12i", 0.0241, 0.3481, 0.6321]], "relaxed_in": "r²SCAN", "starting_structure": "a calculated one from the Alexandria database"}, "ground_state": {"method": "r²SCAN", "program": "dft", "energy_above_hull_meV_per_atom": 102, "magnetic_order": "none"}, "notes_on_the_results": {"notes": ["Every transition is moved up by 1.33 eV, which without the coupling would make the least direct gap 5.04 eV, as in HSE06. The coupling narrows r²SCAN's least direct gap by 0.54 eV, to 3.17 eV, which the shift makes 4.50 eV. It narrows r²SCAN's band gap by 0.53 eV, and the same change turns the 4.58 eV in HSE06 into 4.05 eV.", "The polarisations' onsets lie close together: their spread, from where one reaches 1 per μm to where all do, is 0.02 eV.", "Up to 11 eV, the mean ε₂, smoothed by 0.1 eV, has peaks of 2.9 at 6.6 eV and 3.8 at 8.3 eV.", "Without the coupling, by the same functional and shift, absorption would reach 1 per μm at 5.15 eV, which is 0.57 eV above its band gap of 4.58 eV; the index at 589 nm would be 1.73; the Abbe number would be 34.3; a film's efficiency would be 0.0%."]}, "run_times": {"this_property": ["r²SCAN single point (18 atoms, 48 k-points): 10 s on 4 vCPUs (Intel Xeon).", "HSE06 single point with band energies (18 atoms, 18 k-points, bands at 3 k-points): 42 s on 16 vCPUs (Intel Xeon).", "r²SCAN+SOC single point with band energies (18 atoms, 48 k-points, with a search for the band edges over many further k-points): 17 s on 16 vCPUs (Intel Xeon).", "r²SCAN+SOC single point with independent-particle optics (18 atoms, 81 k-points, 2,187-point k-mesh for the optics, 312 bands): 20 min on 16 vCPUs (Intel Xeon).", "r²SCAN single point with independent-particle optics (18 atoms, 81 k-points, 2,187-point k-mesh for the optics, 156 bands): 1.7 min on 16 vCPUs (Intel Xeon).", "r²SCAN single point with independent-particle optics (18 atoms, 75 k-points, 156 bands, k·p interpolation between the k-points): 71 s on 4 vCPUs (Intel Xeon).", "Together these used 6.2 vCPU-hours."]}}